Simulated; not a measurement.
{"formula": "MgH2Se2O8", "space_group": "P2_1/c", "property": "relaxed structure and formation energy", "method": {"name": "r²SCAN", "program": "dft", "known_error": "On oxides and halides in our tests, it missed measured formation enthalpies by 0.07 eV per atom and volumes by 1% on average. Its competing phases and elements may have used any of our builds. Put on one zero, their energies agreed within 0.13 meV per atom in nine of ten, but about one magnetic run in fifty ended in another state."}, "notes": ["The hull is built from a list of measured and predicted phases of these elements, in the same method. Most of those were relaxed by a learned potential and then loosely by DFT, which in a few left the potential's cell as it was.", "A label such as O1 counts that element's sites, in the structure's order.", "The formation energy is relative to hcp Mg, H₂ molecules, trigonal Se and O₂ molecules.", "Our list of phases has no other structure of this formula, so none was compared.", "The gap in r²SCAN is typically 20 to 30% too narrow, by our tests."], "values": {"formation_energy_eV_per_atom": -1.142, "energy_above_hull_meV_per_atom": 9, "cohesive_energy_eV_per_atom": 3.77, "band_gap_eV": 4.41, "gap_is_direct": true, "least_direct_gap_eV": 4.41, "density_g_per_cm3": 3.24, "volume_Å3_per_atom": 12.3, "magnetic_order": "none", "dimensions_of_bonding": 3, "is_polar": false, "nearest_neighbours_Å": {"H–O": 1.0, "Se–O": 1.62, "Mg–O": 2.06}, "neighbours": {"Mg": "6 O (2 at 2.06, 2 at 2.07 and 2 at 2.10 Å) [MgO₆ octahedron]", "H": "1 O at 1.00 Å, facing 1 O at 1.68 Å (O–H···O 161°)", "Se": "4 O (2 at 1.62, 1 at 1.63 and 1 at 1.72 Å) [SeO₄ tetrahedron, angles 102 to 114°]", "O1, O2 and O4": "1 Se at 1.62 to 1.63 Å and 1 Mg at 2.06 to 2.10 Å", "O3": "1 H at 1.00 Å and 1 Se at 1.72 Å"}, "lowest_mixture_of_other_formulas": [{"formula": "MgSeO4·H2O", "space_group": "C2/c", "share_of_atoms": 0.692, "formation_energy_eV_per_atom": -1.424, "structure_is_from": "the Materials Project"}, {"formula": "SeO2", "space_group": "P4_2/mbc", "share_of_atoms": 0.231, "formation_energy_eV_per_atom": -0.705, "structure_is_from": "the Materials Project"}, {"formula": "O2", "space_group": "C2/m", "share_of_atoms": 0.077, "formation_energy_eV_per_atom": -0.028, "structure_is_from": "the Materials Project"}], "energy_above_that_mixture_meV_per_atom": 9}, "measured": ["Measured at an unlisted temperature: a = 5.081 Å, b = 8.624 Å, c = 8.269 Å and β = 118.71° (Morosov et al., Zeitschrift für anorganische und allgemeine Chemie 624, 135, 1998; COD 1541256). The relaxed volume is 0.6% larger. In the measured cell, the relaxed fractional coordinates put every atom but H within 0.03 Å of its measured place, and every H within 0.19 Å. A measured place of H is often rough, above all where it was found with X-rays, which hardly see H and put it too near the atom that it is bonded to.", "Measured: volume 12.22 Å³/atom (diffraction)."], "structure": {"cell": {"a": 5.096, "b": 8.629, "c": 8.284, "beta": 118.62}, "sites": [["Mg", "2a", 0, 0, 0], ["H", "4e", 0.4318, 0.0111, 0.6408], ["Se", "4e", 0.3322, 0.6819, 0.2806], ["O", "4e", 0.0505, 0.6295, 0.3068], ["O", "4e", 0.3067, 0.6366, 0.7183], ["O", "4e", 0.3118, 0.5856, 0.0928], ["O", "4e", 0.3458, 0.1468, 0.0419]], "relaxed_in": "r²SCAN", "before_relaxation": {"source": "a measured one from the Crystallography Open Database", "space_group": "P2_1/c", "cell": {"a": 5.081, "b": 8.624, "c": 8.269, "beta": 118.71}, "sites": [["Mg", "2a", 0, 0, 0], ["H", "4e", 0.4, 0.003, 0.62], ["Se", "4e", 0.3295, 0.6811, 0.2781], ["O", "4e", 0.0495, 0.627, 0.3043], ["O", "4e", 0.305, 0.6384, 0.7182], ["O", "4e", 0.3074, 0.5865, 0.0913], ["O", "4e", 0.348, 0.1474, 0.0454]]}}, "notes_on_the_results": {"notes": ["DFT reaches this structure both by itself and after a learned potential has taken the relaxation's first steps. No distortion of lower symmetry was looked for, except any that an order of spins or orbitals brings, so the crystal may be unstable against one.", "Through its 6 O, Mg shares corners with 6 Se. Through its 4 O, Se shares corners with 3 Mg.", "The relaxed crystal is itself among the listed phases, one from the Materials Project, and the Materials Project or the COD lists a sample in its space group.", "No moments survive from a start with parallel spins.", "The band gap is direct, at Γ."]}, "run_times": {"relaxation_and_ground_state": ["The learned potential PET-MAD, first guess at the structure, which DFT may not use (26 atoms): 19 s on 4 vCPUs (AMD EPYC).", "r²SCAN single point, 3 runs (26 atoms): from 10 s to 11 s (both of those: 36 k-points, spin-polarised) on 16 vCPUs (AMD EPYC), summing to 31 s.", "r²SCAN relaxation, 2 runs (26 atoms): 11 s (20 k-points, 8 steps) and 19 s (36 k-points, 6 steps) on 16 vCPUs (AMD EPYC).", "r²SCAN single point with band energies (26 atoms, 36 k-points, bands at 73 k-points): 13 s on 16 vCPUs (AMD EPYC).", "r²SCAN single point with band energies (26 atoms, 36 k-points, bands at 5 k-points): 12 s on 4 vCPUs (AMD EPYC).", "Together these used 22 vCPU-minutes."]}}